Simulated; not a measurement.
{"formula": "LaAu2Sn2", "space_group": "P4/nmm", "property": "Bader charges", "method": {"name": "r²SCAN, with Bader's analysis of the density", "program": "our DFT code", "known_error": "In our tests on over 100 crystals, our DFT code's and VASP's mean charges of an element differed by 0.01 e in the median, and by about 0.3 e at most, in perchlorates, where our DFT code's match a calculation with all the electrons."}, "notes": ["Sites are numbered by element in the order of the structure's list, and are given only where an element's atoms differ by 0.05 e or more.", "A Bader charge is not an oxidation state: in a salt it's usually smaller, and in an alloy it also counts how the atoms share the space.", "Our own script averages the atoms' charges, and gives any maximum of the density on a bond between two like atoms of a non-metal or metalloid to those atoms.", "Electrons between the atoms, as in an electride, count as an atom's unless the density has a maximum there.", "The values leave out spin–orbit coupling."], "structure": {"origin_choice": 2, "cell": {"a": 4.676, "c": 11.2}, "sites": [["La", "2c", 0.25, 0.25, 0.2338], ["Au", "2a", 0.75, 0.25, 0], ["Au", "2c", 0.25, 0.25, 0.6353], ["Sn", "2b", 0.75, 0.25, 0.5], ["Sn", "2c", 0.25, 0.25, 0.8709]], "relaxed_in": "r²SCAN", "starting_structure": "a calculated one from the Open Quantum Materials Database"}, "values": {"mean_charges_e": {"La": 1.61, "Au": -1.09, "Sn": 0.28}, "charges_of_unlike_sites_e": {"Au1": -0.97, "Au2": -1.21}, "mean_basin_volumes_Å3": {"La": 24.6, "Au": 26.3, "Sn": 22.7}}, "ground_state": {"method": "r²SCAN", "program": "our DFT code", "energy_above_hull_meV_per_atom": 0, "magnetic_order": "none"}, "run_times": {"this_property": ["Our DFT code, r²SCAN single point with Bader charges (10 atoms, 384 k-points): 34 s on 4 vCPUs (AMD EPYC)."]}}